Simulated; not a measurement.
{"formula": "C38H38O2", "space_group": "P-1", "property": "effective masses", "method": {"name": "r²SCAN+rVV10 without spin–orbit coupling or phonons, as the bare bands' conductivity masses, averaged over each edge's carriers at 300 K", "program": "The DFT code and BoltzTraP2 26.3.1", "known_error": "We have no test on crystals of molecules or on bands as narrow as its electrons', whose masses depend strongly on the functional, and whose real carriers often hop as small polarons."}, "notes": ["A carrier's mass is the harmonic mean over directions.", "The distance to the next band is the least at one k-point, among the states within 0.1 eV of the edge.", "Values are capped at 50 mₑ. A heavier mass is only rough, and the interpolation's noise can make it far too light.", "Coordinates of k are in the reciprocal axes of the conventional cell."], "caution": "The crystal's structure or ground state is in some doubt; see the notes after the results.", "structure": {"cell": {"a": 5.397, "b": 8.008, "c": 15.642, "alpha": 92.94, "beta": 95.06, "gamma": 91.81}, "sites": [["C", "2i", 0.0099, 0.1411, 0.0605], ["C", "2i", 0.0078, 0.2845, 0.1222], ["C", "2i", 0.0303, 0.6191, 0.2221], ["C", "2i", 0.0356, 0.758, 0.2792], ["C", "2i", 0.0939, 0.2586, 0.4504], ["C", "2i", 0.1169, 0.7586, 0.6214], ["C", "2i", 0.164, 0.993, 0.9346], ["C", "2i", 0.1755, 0.1352, 0.9952], ["C", "2i", 0.208, 0.3513, 0.1709], ["C", "2i", 0.2083, 0.4966, 0.2306], ["C", "2i", 0.225, 0.778, 0.3455], ["C", "2i", 0.2527, 0.5959, 0.6228], ["C", "2i", 0.2945, 0.9051, 0.6086], ["C", "2i", 0.3274, 0.9928, 0.8681], ["C", "2i", 0.3512, 0.2675, 0.985], ["C", "2i", 0.3982, 0.5185, 0.299], ["C", "2i", 0.4071, 0.6595, 0.3556], ["C", "2i", 0.4995, 0.1198, 0.8625], ["C", "2i", 0.5116, 0.2588, 0.9221], ["H", "2i", 0.0201, 0.2854, 0.5124], ["H", "2i", 0.1043, 0.1491, 0.7298], ["H", "2i", 0.0375, 0.778, 0.6832], ["H", "2i", 0.1123, 0.3929, 0.8314], ["H", "2i", 0.1735, 0.6644, 0.869], ["H", "2i", 0.1243, 0.4894, 0.6286], ["H", "2i", 0.1947, 0.1429, 0.4549], ["H", "2i", 0.2265, 0.3595, 0.4395], ["H", "2i", 0.1978, 0.0227, 0.6069], ["H", "2i", 0.2343, 0.8876, 0.3895], ["H", "2i", 0.3121, 0.8898, 0.82], ["H", "2i", 0.3843, 0.291, 0.1676], ["H", "2i", 0.3426, 0.5769, 0.5628], ["H", "2i", 0.3572, 0.3772, 0.0285], ["H", "2i", 0.377, 0.886, 0.5475], ["H", "2i", 0.3527, 0.6404, 0.0831], ["H", "2i", 0.3756, 0.8845, 0.1881], ["H", "2i", 0.4456, 0.9181, 0.66], ["H", "2i", 0.4447, 0.3219, 0.5931], ["O", "2i", 0.438, 0.606, 0.6941]], "relaxed_in": "r²SCAN+rVV10", "starting_structure": "a measured one from the Crystallography Open Database"}, "values": {"electron_mass_mₑ": 3.7, "electron_masses_by_direction_mₑ": {"at 4° from a": 1.4, "at 4° from the normal to the ac plane": 13, "at 3° from the normal to the ab plane": "over 50"}, "electron_density_of_states_mass_mₑ": 4.1, "effective_density_of_conduction_states_at_300_K_per_cm3": 2.1e+20, "conduction_bottom_at": "zone-boundary point k = (0.5, 0, 0)", "distance_to_the_next_conduction_band_eV": 0.8, "hole_mass_mₑ": 2.9, "hole_masses_by_direction_mₑ": {"along a": 1.1, "normal to the ac plane": 13, "at 3° from the normal to the ab plane": "over 50"}, "hole_density_of_states_mass_mₑ": 3.5, "effective_density_of_valence_states_at_300_K_per_cm3": 1.6e+20, "valence_top_at": "zone-boundary point k = (−0.5, 0.5, 0.5)", "distance_to_the_next_valence_band_eV": 0.97}, "ground_state": {"method": "r²SCAN+rVV10", "program": "dft", "energy_above_hull_meV_per_atom": 149, "magnetic_order": "none"}, "notes_on_the_results": {"notes": ["Electrons, whose edge lies at the zone-boundary point k = (0.5, 0, 0): 1.37 mₑ at 4° from a, 12.9 at 4° from the normal to the ac plane and 140 at 3° from the normal to the ab plane, with a harmonic mean of 3.69. Their density-of-states mass, with all bands and valleys, is 4.14 mₑ. At the edge's own wavevector, the next band lies 1.04 eV higher. Among the states within 0.1 eV of the edge, that vertical distance falls to about 0.80 eV.", "Holes, whose edge lies at the zone-boundary point k = (−0.5, 0.5, 0.5): 1.05 mₑ along a, 13.3 normal to the ac plane and 120 at 3° from the normal to the ab plane, with a harmonic mean of 2.90. Their density-of-states mass, with all bands and valleys, is 3.49 mₑ. At the edge's own wavevector, the next band lies 1.12 eV lower. Among the states within 0.1 eV of the edge, that vertical distance falls to about 0.97 eV.", "The remaining notes are on the crystal's structure and ground state.", "Its volume ends 8% smaller than in the measured structure from which it began. The calculation leaves out thermal and zero-point expansion.", "In our tests on crystals of molecules, so narrow a gap in r²SCAN+rVV10 was typically 25 to 40% narrower than HSE06's, which may itself be too narrow."]}, "run_times": {"this_property": ["r²SCAN+rVV10 single point with band energies, 5 runs (78 atoms, 18 k-points): from 28 s (bands at 42 k-points) to 2.1 min (bands at 320 k-points) on 16 vCPUs, summing to 6.2 min.", "BoltzTraP2, band interpolation and Boltzmann transport (78 atoms, 2 bands, 439 irreducible k-points): 4 s on 4 vCPUs (AMD EPYC).", "Together these used 99 vCPU-minutes."]}}